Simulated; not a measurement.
{"film": "amorphous In–Zn oxide (In:Zn = 2:1)", "defect": "none", "method": "Plane-wave PAW DFT in VASP 6.6.1, with the potentials In_d, Ga_d_GW, Zn, O and H, at 450 eV, in a periodic amorphous cell of about 72 metal atoms, made self-consistent at the one k-point (¼, ¼, ¼). Each run begins with a rough one in PBEsol, which in a charged cell gives a BRMIX warning, as it starts from neutral atoms. Every run is a single point at a structure that r²SCAN relaxed in our DFT code, in a cell that a learned potential had quenched. r²SCAN and LAK are meta-GGAs, and HSE06 is a screened hybrid. A quadrupole coupling, as NMR sees it, is C_Q = eQV_zz/h, where V_zz is the largest principal value in size of the electric field gradient at the nucleus, with the atoms at rest and no spin. η is that tensor's asymmetry, from 0 to 1, and near 1 the sign of C_Q means little. Q is 2.85783 for ²H, −25.58 for ¹⁷O, 772 for ¹¹⁵In, 107 for ⁷¹Ga and 122 for ⁶⁷Zn, in mb (Pyykkö, Mol. Phys. 116, 1328, 2018), the last good to 8%. The cores are frozen, so their polarisation is left out. Semicore r²SCAN frees the s and p shells under the metals' d shells, with their _sv_GW potentials at 520 eV. In, Ga and Zn count as bonded to O within 2.65, 2.35 and 2.5 Å, and to H within 2.45, 2.2 and 2.25, and H to O within 1.3.", "film's_making": "The film is modelled by 8 cubic, periodic and stoichiometric cells of 168 atoms, with no surface and no hydrogen of their own. A learned potential cooled each from a melt, at 30 K/ps from 1,900 to 700 K, at no pressure. Most compositions were cooled more slowly, but those like this one then tend to crystallise. r²SCAN relaxed the cells to zero pressure, though a cube keeps a shear stress of about 1 GPa, and aged them: it put a vacancy (neutral, and +2) or a proton at each O, or a hydride beside each metal atom, relaxed, undid that and relaxed again, and kept any form that was over 0.04 eV lower with no O–O or metal–metal bond. A wider search can still find lower ones. A sputtered or ALD film isn't made so, and its structure may differ.", "known_errors": "Against PySCF's r²SCAN with all electrons in 11 small molecules, the gradients at In, Ga and Zn were on average 10 to 12% too small with the usual potentials, and 2 to 4% with semicore ones, which free the next s and p shells. With either they were about 4% too small at O, and 3% too large at H. In four cells of amorphous InGaZnO₄, semicore potentials raised In's by 10%, Ga's by 9% and Zn's by 4%. No value here is corrected for that. In five defects' cells with the usual potentials, a cutoff of 600 eV or four k-points moved an element's in r²SCAN by under 1% on average. No larger cell was tried, and no second code has repeated a film.", "lab_check": "Against seven measured couplings of Zn, Ga and O in crystalline oxides and hydroxides, r²SCAN's median miss was 20%, which misses our bar of 15%, LAK's 20% and HSE06's 18%. r²SCAN's were 20 to 26% too small at three Ga, 43% at the one Zn, and up to 17% too large at three O. With semicore potentials, which we tried afterwards, its median miss was 18%. We found none at In or H, or in a film.", "series": "Quadrupole couplings: perfect cells of amorphous In–Zn oxide (In:Zn = 2:1)", "cell": {"name": "cell 3", "atoms": "In48 Zn24 O96", "side_Å": 13.03, "film's_density_g/cm³": 6.48}, "¹¹⁵In": {"columns": "the atom (and its neighbours), its shortest and longest bonds in Å, C_Q in MHz in r²SCAN, LAK, HSE06 and semicore r²SCAN, and η in r²SCAN", "rows": ["0 (5 O) 2.07 2.18 234 232 250 261 0.91", "1 (6 O) 2.16 2.33 -136 134 -143 158 0.99", "2 (6 O) 2.09 2.43 300 297 315 317 0.43", "3 (5 O) 2.06 2.21 -104 102 110 115 1.00", "4 (4 O) 2.04 2.07 307 304 323 348 0.27", "5 (5 O) 2.13 2.22 -144 -142 -152 -167 0.99", "6 (6 O) 2.05 2.38 200 200 207 208 0.69", "7 (6 O) 2.13 2.35 -81 -81 -83 -92 0.86", "8 (5 O) 2.08 2.28 312 307 329 339 0.33", "9 (5 O) 2.09 2.32 433 427 456 478 0.10", "10 (5 O) 2.08 2.19 127 127 134 146 0.62", "11 (5 O) 2.09 2.18 -145 -143 -153 -153 0.35", "12 (5 O) 2.04 2.21 359 356 377 392 0.31", "13 (6 O) 2.11 2.55 -212 -211 -225 -235 0.16", "14 (5 O) 2.06 2.34 -240 -239 -253 -259 0.33", "15 (6 O) 2.14 2.26 149 148 159 186 0.63", "16 (6 O) 2.05 2.48 -279 -278 -296 -302 0.17", "17 (6 O) 2.08 2.30 -167 -167 -175 -173 0.57", "18 (5 O) 2.11 2.23 263 260 278 294 0.60", "19 (6 O) 2.09 2.37 -225 -224 -237 -239 0.45", "20 (6 O) 2.08 2.40 -139 -138 -144 -155 0.34", "21 (6 O) 2.12 2.26 -53 -54 -56 -58 0.17", "22 (5 O) 2.04 2.33 -240 -237 -252 -264 0.20", "23 (5 O) 2.05 2.27 -211 -209 -223 -228 0.70", "24 (5 O) 2.09 2.24 199 196 208 222 0.55", "25 (5 O) 2.04 2.19 325 323 342 355 0.36", "26 (6 O) 2.10 2.30 164 161 173 186 0.66", "27 (5 O) 2.05 2.28 -185 -182 -196 -204 0.19", "28 (6 O) 2.09 2.42 -204 -201 -216 -227 0.75", "29 (5 O) 2.02 2.64 392 388 412 435 0.30", "30 (5 O) 2.03 2.22 341 338 361 378 0.17", "31 (5 O) 2.10 2.19 -200 -197 -211 -221 0.51", "32 (6 O) 2.17 2.29 136 136 143 157 0.53", "33 (5 O) 2.11 2.30 -67 -66 -72 -93 0.80", "34 (6 O) 2.10 2.23 172 170 182 191 0.44", "35 (6 O) 2.04 2.39 -227 -225 -239 -232 0.79", "36 (5 O) 2.05 2.23 -223 -221 -237 -246 0.56", "37 (6 O) 2.08 2.29 -152 -151 -160 -173 0.76", "38 (6 O) 2.13 2.26 -90 -89 -95 107 0.94", "39 (6 O) 2.10 2.30 136 135 144 162 0.89", "40 (6 O) 2.09 2.33 179 178 187 199 0.88", "41 (6 O) 2.07 2.44 -178 -176 -189 -189 0.60", "42 (6 O) 2.13 2.35 -180 -177 -190 -192 0.85", "43 (6 O) 2.07 2.45 -204 -203 -214 223 0.98", "44 (5 O) 2.04 2.30 -187 -185 -198 -205 0.72", "45 (6 O) 2.12 2.30 157 155 168 176 0.93", "46 (5 O) 2.06 2.24 95 95 101 -96 0.97", "47 (5 O) 2.06 2.14 171 169 180 182 0.75"], "mean_size_of_C_Q_MHz": {"all": {"r²SCAN": 200, "LAK": 199, "HSE06": 211, "semicore r²SCAN": 221}, "the 23 with 5 O": {"r²SCAN": 226, "LAK": 224, "HSE06": 238, "semicore r²SCAN": 249}, "the 24 with 6 O": {"r²SCAN": 172, "LAK": 170, "HSE06": 181, "semicore r²SCAN": 189}}}, "⁶⁷Zn": {"columns": "the atom (and its neighbours), its shortest and longest bonds in Å, C_Q in MHz in r²SCAN, LAK, HSE06 and semicore r²SCAN, and η in r²SCAN", "rows": ["48 (4 O) 1.87 2.14 28.1 28.6 28.5 28.1 0.13", "49 (4 O) 1.94 2.01 7.4 7.6 7.6 7.4 0.69", "50 (4 O) 1.94 2.07 9.5 9.6 9.7 9.5 0.87", "51 (4 O) 1.87 2.19 34.9 35.6 35.5 35.9 0.63", "52 (5 O) 1.98 2.21 -12.1 -12.3 -12.6 -12.5 0.61", "53 (4 O) 1.91 2.22 30.8 31.5 31.7 31.5 0.59", "54 (3 O) 1.89 1.94 50.8 52.0 51.6 53.1 0.06", "55 (4 O) 1.89 2.47 47.7 48.6 48.3 48.8 0.38", "56 (4 O) 1.94 1.98 18.2 18.5 18.5 18.6 0.78", "57 (4 O) 1.90 2.00 21.6 22.0 22.2 21.4 0.81", "58 (4 O) 1.92 2.16 30.0 30.6 30.7 30.8 0.65", "59 (4 O) 1.92 2.07 21.0 21.5 21.5 21.5 0.18", "60 (5 O) 2.02 2.10 20.8 21.3 20.8 21.0 0.28", "61 (4 O) 1.93 2.07 26.3 26.9 26.7 27.1 0.06", "62 (4 O) 1.91 2.07 -14.4 -14.6 -14.9 -16.0 0.46", "63 (5 O) 1.97 2.14 10.3 10.8 10.2 11.1 0.75", "64 (4 O) 1.90 2.19 29.0 29.6 29.3 30.7 0.35", "65 (4 O) 1.92 1.99 -13.8 -14.0 -14.8 -14.4 0.62", "66 (4 O) 1.89 2.02 26.8 27.2 27.2 27.0 0.46", "67 (4 O) 1.95 2.03 -8.2 -8.4 -8.3 -8.4 0.82", "68 (4 O) 1.94 2.10 41.6 42.4 41.9 43.3 0.47", "69 (5 O) 1.94 2.16 -17.8 -18.1 -18.2 -18.2 0.77", "70 (4 O) 1.97 2.09 21.4 21.8 -22.2 22.3 0.99", "71 (4 O) 1.94 1.99 -8.7 -8.8 -9.1 -9.4 0.59"], "mean_size_of_C_Q_MHz": {"all": {"r²SCAN": 23.0, "LAK": 23.4, "HSE06": 23.4, "semicore r²SCAN": 23.7}, "the 19 with 4 O": {"r²SCAN": 23.1, "LAK": 23.6, "HSE06": 23.6, "semicore r²SCAN": 23.8}, "the 4 with 5 O": {"r²SCAN": 15.2, "LAK": 15.6, "HSE06": 15.5, "semicore r²SCAN": 15.7}}}, "¹⁷O": {"columns": "the atom (and its neighbours), its shortest and longest bonds in Å, C_Q in MHz in r²SCAN, LAK, HSE06 and semicore r²SCAN, and η in r²SCAN", "rows": ["72 (InZn3) 1.92 2.10 2.45 2.25 2.59 2.44 0.81", "73 (In2Zn) 1.87 2.13 4.58 4.05 4.94 4.58 0.37", "74 (In2Zn3) 2.08 2.30 1.85 1.74 1.97 1.85 0.97", "75 (In3) 2.05 2.21 2.87 2.69 2.97 2.87 0.86", "76 (Zn4) 1.94 2.01 -2.07 -1.90 -2.17 -2.06 0.79", "77 (In4) 2.11 2.33 2.24 -2.09 2.39 2.22 0.98", "78 (In2Zn2) 2.00 2.23 -1.29 -1.26 -1.29 -1.29 0.94", "79 (In4) 2.07 2.30 -2.69 -2.50 -2.85 -2.67 0.59", "80 (Zn4) 1.92 1.99 -1.07 1.05 -1.10 -1.06 0.95", "81 (In2Zn) 1.98 2.27 1.89 1.65 2.12 1.90 0.86", "82 (In2Zn) 1.94 2.15 4.03 3.74 4.26 4.04 0.88", "83 (In2Zn2) 1.89 2.28 -3.29 -3.10 -3.49 -3.28 0.56", "84 (In2Zn2) 1.97 2.27 3.85 3.66 4.00 3.83 0.83", "85 (InZn3) 1.93 2.15 -1.49 -1.44 -1.56 -1.47 0.22", "86 (In4) 2.19 2.39 -3.03 -2.92 -3.17 -3.01 0.79", "87 (In4) 2.12 2.21 1.79 1.76 1.84 1.78 0.21", "88 (In3) 2.07 2.15 4.54 4.12 4.83 4.54 0.35", "89 (In3Zn) 1.89 2.33 1.47 1.38 1.51 1.46 0.84", "90 (InZn2) 1.91 2.14 2.41 2.22 2.57 2.41 0.42", "91 (In2Zn2) 1.99 2.26 1.36 1.19 1.52 1.37 0.27", "92 (In3Zn) 1.98 2.26 1.67 1.41 1.91 1.68 0.54", "93 (In3Zn) 2.13 2.30 2.62 2.43 2.84 2.61 0.56", "94 (In2Zn) 1.94 2.10 5.10 4.74 5.34 5.09 0.42", "95 (In3) 2.06 2.13 5.54 5.04 5.87 5.53 0.30", "96 (In3Zn) 1.87 2.35 1.92 1.84 1.94 1.90 0.80", "97 (In3Zn) 2.14 2.17 2.84 2.65 3.06 2.84 0.40", "98 (In3Zn) 1.97 2.23 2.22 2.09 2.38 2.23 0.90", "99 (In3Zn) 2.14 2.30 3.90 3.50 4.17 3.91 0.45", "100 (In3Zn) 2.11 2.16 -2.27 -2.14 -2.41 -2.26 0.66", "101 (In4) 2.13 2.26 -3.01 -2.88 -3.12 -2.98 0.62", "102 (In2Zn2) 1.94 2.19 1.45 1.45 1.50 1.46 0.57", "103 (In3Zn) 1.94 2.33 2.11 -1.99 2.29 2.11 0.97", "104 (In4) 2.11 2.25 -1.93 -1.88 -2.01 -1.94 0.79", "105 (In4) 2.08 2.28 -1.60 -1.50 -1.67 -1.59 0.43", "106 (In3) 2.04 2.15 2.74 2.47 2.94 2.74 0.79", "107 (In3) 2.05 2.12 3.89 3.47 4.23 3.88 0.85", "108 (In2Zn) 1.93 2.14 4.95 4.59 5.16 4.94 0.52", "109 (In4) 2.10 2.26 -1.69 -1.50 -1.83 -1.68 0.53", "110 (In4) 2.08 2.29 2.63 2.44 2.85 2.63 0.43", "111 (In3Zn) 2.10 2.23 -2.15 -1.92 -2.36 -2.14 0.47", "112 (In3Zn) 1.98 2.34 -1.91 -1.76 -2.07 -1.90 0.80", "113 (In4) 2.08 2.37 -2.37 -2.24 -2.51 -2.35 0.56", "114 (In2Zn2) 2.02 2.20 -3.01 -2.80 -3.27 -3.02 0.13", "115 (In3Zn) 1.93 2.20 -2.85 -2.80 -2.94 -2.83 0.61", "116 (In2Zn2) 1.95 2.42 1.68 1.59 1.79 1.68 0.91", "117 (In2Zn2) 1.97 2.24 1.78 1.75 -1.91 1.76 0.97", "118 (In2Zn2) 1.92 2.21 1.61 1.58 -1.68 1.60 0.88", "119 (In2Zn2) 2.02 2.16 2.80 2.65 -2.98 2.79 0.96", "120 (In3Zn) 1.96 2.44 -3.16 -3.00 -3.38 -3.14 0.93", "121 (In3Zn) 2.03 2.38 2.29 2.16 2.40 2.28 0.23", "122 (In3Zn) 2.05 2.17 1.71 1.58 1.90 1.71 0.72", "123 (In2Zn) 1.98 2.24 2.93 2.67 3.15 2.92 0.82", "124 (In3Zn) 2.03 2.21 -2.36 -2.33 -2.37 -2.35 0.81", "125 (In2Zn) 1.94 2.31 4.90 4.49 5.17 4.89 0.37", "126 (In4) 2.08 2.40 2.11 1.98 2.24 2.10 0.52", "127 (In3Zn) 2.09 2.20 3.36 3.15 3.51 3.35 0.40", "128 (In3) 2.04 2.09 5.03 4.63 5.34 5.04 0.22", "129 (In4) 2.05 2.29 -2.68 -2.49 -2.88 -2.66 0.53", "130 (InZn3) 1.95 2.19 -0.85 -0.80 -0.97 -0.85 0.81", "131 (In3Zn) 2.10 2.22 -2.35 -2.13 -2.55 -2.34 0.31", "132 (In3) 2.13 2.18 3.36 3.17 3.53 3.36 0.79", "133 (In3Zn) 2.04 2.24 -1.31 -1.14 -1.50 -1.30 0.54", "134 (In2Zn) 1.97 2.04 -2.56 -2.31 -2.77 -2.57 0.61", "135 (Zn4) 1.89 2.02 2.07 2.01 2.16 2.06 0.59", "136 (In2Zn) 2.03 2.11 5.28 4.92 5.53 5.27 0.67", "137 (In4) 2.05 2.30 -3.89 -3.71 -4.07 -3.85 0.74", "138 (In4) 2.07 2.27 -2.46 -2.33 -2.57 -2.44 0.67", "139 (In3) 2.04 2.09 6.24 5.74 6.56 6.22 0.33", "140 (In3Zn) 1.92 2.64 2.52 2.28 2.73 2.51 0.32", "141 (In4) 2.17 2.23 2.27 2.21 -2.33 2.25 0.98", "142 (In3Zn) 1.95 2.28 -1.13 -1.03 -1.23 -1.13 0.62", "143 (In3Zn) 1.94 2.35 0.55 0.55 0.57 0.56 0.71", "144 (In3) 2.04 2.12 1.61 1.39 1.72 1.62 0.72", "145 (In4) 2.16 2.43 1.86 1.80 1.94 1.84 0.82", "146 (In4) 2.07 2.29 -2.46 -2.23 -2.61 -2.44 0.57", "147 (In3Zn) 2.09 2.47 2.02 1.90 2.15 2.02 0.25", "148 (InZn2) 1.92 2.17 -1.99 -1.91 -2.03 -1.98 0.69", "149 (In3) 2.04 2.12 3.99 3.60 4.30 3.98 0.25", "150 (InZn2) 1.90 2.13 4.26 3.87 4.47 4.25 0.75", "151 (In3Zn) 2.10 2.20 -2.63 -2.49 -2.80 -2.62 0.56", "152 (In3Zn) 1.94 2.35 1.98 1.79 2.10 1.97 0.42", "153 (In4) 2.18 2.23 -1.71 -1.56 -1.81 -1.70 0.60", "154 (In2Zn2) 1.95 2.26 2.80 2.69 2.93 2.80 0.92", "155 (In3Zn) 2.07 2.20 -2.74 -2.58 -2.92 -2.74 0.89", "156 (In3Zn) 2.10 2.19 3.39 3.16 3.58 3.36 0.42", "157 (In3) 2.09 2.17 -4.43 -4.10 -4.74 -4.41 0.75", "158 (In3Zn) 2.07 2.25 -2.29 -2.21 -2.36 -2.27 0.34", "159 (In3Zn) 2.07 2.18 2.83 2.66 3.01 2.82 0.87", "160 (In3Zn) 1.99 2.22 2.16 2.03 2.20 2.14 0.34", "161 (In2Zn2) 1.89 2.48 1.78 1.71 1.76 1.77 0.64", "162 (In3Zn) 1.93 2.55 3.04 2.74 3.26 3.04 0.66", "163 (In4) 2.05 2.45 -2.60 -2.38 -2.78 -2.58 0.83", "164 (In2Zn2) 1.97 2.23 -0.76 -0.74 -0.82 -0.75 0.12", "165 (In4) 2.11 2.30 1.94 1.83 2.02 1.92 0.14", "166 (In3Zn) 1.94 2.30 2.29 2.17 -2.41 2.28 0.99", "167 (In2Zn2) 1.91 2.26 2.06 1.94 2.20 2.06 0.32"], "mean_size_of_C_Q_MHz": {"all": {"r²SCAN": 2.62, "LAK": 2.44, "HSE06": 2.78, "semicore r²SCAN": 2.61}, "the 23 with 3 metals": {"r²SCAN": 3.88, "LAK": 3.55, "HSE06": 4.11, "semicore r²SCAN": 3.87}, "the 72 with 4 metals": {"r²SCAN": 2.23, "LAK": 2.09, "HSE06": 2.36, "semicore r²SCAN": 2.22}}}, "run_times": ["r²SCAN ground state, with core levels and field gradients, in VASP (168 atoms): 779 s on 16 vCPUs (Intel Xeon).", "LAK ground state, with core levels and field gradients, in VASP (168 atoms): 573 s on 16 vCPUs (AMD EPYC).", "HSE06 ground state, with core levels and field gradients, in VASP (168 atoms): 2,694 s on 16 vCPUs (AMD EPYC).", "semicore r²SCAN ground state, with core levels and field gradients, in VASP (168 atoms): 2,652 s on 16 vCPUs (AMD EPYC)."]}